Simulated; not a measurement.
{"formula": "Mg2TeSe", "space_group": "R-3m", "property": "relaxed structure and formation energy", "method": {"name": "r²SCAN", "program": "dft", "known_error": "On compounds other than oxides and halides in our tests, it missed measured formation enthalpies by 0.06 eV per atom and volumes by 1.6% on average. Its competing phases and elements may have used any of our builds. Put on one zero, their energies agreed within 0.13 meV per atom in nine of ten, but about one magnetic run in fifty ended in another state."}, "notes": ["A learned potential took the relaxation's first steps, and DFT finished it. No distortion of lower symmetry was looked for, except any that an order of spins or orbitals brings, so the crystal may be unstable against one.", "The values with spin–orbit coupling rest on a further run, with no atom moved. All the others leave it out.", "The hull is built from a list of measured and predicted phases of these elements, in the same method. Most of those were relaxed by a learned potential and then loosely by DFT, which in a few left the potential's cell as it was.", "The formation energy is relative to hcp Mg, trigonal Te and trigonal Se.", "With spin–orbit coupling a gap in r²SCAN is usually too narrow, so it needn't be nearer the real one than the gap without."], "caution": "Some of these results are doubtful; see the notes after them.", "values": {"formation_energy_eV_per_atom": -1.191, "energy_above_hull_meV_per_atom": 76, "cohesive_energy_eV_per_atom": 3.25, "band_gap_eV": 1.07, "gap_is_direct": false, "least_direct_gap_eV": 1.96, "density_g_per_cm3": 4.53, "volume_Å3_per_atom": 23.37, "magnetic_order": "none", "formation_energy_with_spin_orbit_eV_per_atom": -1.185, "band_gap_with_spin_orbit_eV": 0.79, "least_direct_gap_with_spin_orbit_eV": 1.82, "dimensions_of_bonding": 3, "is_polar": false, "nearest_neighbours_Å": {"Mg–Se": 2.8, "Mg–Te": 2.92}, "neighbours": {"Mg": "3 Se at 2.80 Å and 3 Te at 2.92 Å [MgSe₃Te₃ octahedron]", "Te": "6 Mg at 2.92 Å", "Se": "6 Mg at 2.80 Å"}, "shortest_distances_of_other_pairs_Å": {"Mg–Mg": 3.87}, "lowest_mixture_of_other_formulas": [{"formula": "MgSe", "space_group": "P6_3mc", "share_of_atoms": 0.5, "formation_energy_eV_per_atom": -1.473, "structure_is_from": "the Materials Project"}, {"formula": "MgTe", "space_group": "P6_3mc", "share_of_atoms": 0.5, "formation_energy_eV_per_atom": -1.061, "structure_is_from": "the Materials Project"}], "energy_above_that_mixture_meV_per_atom": 76}, "structure": {"cell": {"a": 4.042, "c": 19.822}, "sites": [["Mg", "6c", 0, 0, 0.2445], ["Te", "3a", 0, 0, 0], ["Se", "3b", 0, 0, 0.5]], "relaxed_in": "r²SCAN", "before_relaxation": {"source": "a calculated one from the Alexandria database", "space_group": "R-3m", "cell": {"a": 4.066, "c": 19.937}, "sites": [["Mg", "6c", 0, 0, 0.2444], ["Te", "3a", 0, 0, 0], ["Se", "3b", 0, 0, 0.5]]}}, "notes_on_the_results": {"notes": ["Through its 3 Te and 3 Se, Mg shares edges with 12 Mg, and corners with 6 Mg (Mg–Se/Te–Mg 180°).", "Another structure of this formula, one from Alexandria in space group I-42d, lies 62 meV per atom below the crystal. That structure has a formation energy of −1.253 eV per atom and 29.8 Å³ per atom, and is listed with 8 atoms in its primitive cell. On its own mesh of k-points, that structure's gap is 3.0 eV in r²SCAN.", "The MgSe in the mixture lies 11 meV per atom below a measured form, which is in space group Fm-3m (COD 9008673).", "No moments survive from a start with parallel spins.", "The band gap is indirect, from Γ to the zone-boundary point k = (0, 0.5, 1). The least direct gap lies at the zone-boundary point k = (0, 0.5, 1). Here k is in the reciprocal axes of the conventional cell.", "Without spin–orbit coupling, a narrow gap in r²SCAN of a compound of Sb, Te, Hg or Tl can be too wide as well as too narrow."]}, "run_times": {"relaxation_and_ground_state": ["The learned potential PET-MAD, first guess at the structure, which DFT may not use (4 atoms): 13 s on 4 vCPUs (AMD EPYC).", "r²SCAN single point, 3 runs (4 atoms): from 4 s (64 k-points) to 7 s (108 k-points, spin-polarised) on 4 vCPUs (AMD EPYC), summing to 17 s.", "r²SCAN relaxation (4 atoms, 108 k-points, 5 steps): 9 s on 4 vCPUs (AMD EPYC).", "r²SCAN single point with band energies, 2 runs (4 atoms, 108 k-points): 5 s (bands at 8 k-points) and 7 s (bands at 68 k-points) on 4 vCPUs (AMD EPYC).", "r²SCAN+SOC single point with band energies (4 atoms, 64 k-points, bands at 10 k-points): 8 s on 4 vCPUs (AMD EPYC).", "r²SCAN+SOC single point with band energies (4 atoms, 64 k-points, with a search for the band edges over many further k-points): 5 s on 16 vCPUs (AMD EPYC).", "Together these used 5.3 vCPU-minutes."]}}